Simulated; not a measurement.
{"formula": "KNa2AsS4", "space_group": "I-42m", "property": "relaxed structure and formation energy", "method": {"name": "r²SCAN+rVV10", "program": "dft"}, "notes": ["A learned potential took the relaxation's first steps, and DFT finished it. No distortion of lower symmetry was looked for, except any that an order of spins or orbitals brings, so the crystal may be unstable against one.", "The hull is built from a list of measured and predicted phases of these elements, in the same method. Most of those were relaxed by a learned potential and then loosely by DFT, which in a few left the potential's cell as it was.", "The formation energy is relative to bcc K, bcc Na, grey As and orthorhombic S₈.", "Our list of phases has no other structure of this formula, so none was compared.", "The gap in r²SCAN+rVV10 is typically 20 to 30% too narrow, by our tests."], "structure": {"cell": {"a": 7.106, "c": 8.031}, "sites": [["K", "2a", 0, 0, 0], ["Na", "4d", 0, 0.5, 0.25], ["As", "2b", 0, 0, 0.5], ["S", "8i", 0.1798, 0.1798, 0.3496]], "relaxed_in": "r²SCAN+rVV10", "before_relaxation": {"source": "a calculated one from the Alexandria database", "space_group": "I-42m", "cell": {"a": 7.201, "c": 8.303}, "sites": [["K", "2a", 0, 0, 0], ["Na", "4d", 0, 0.5, 0.25], ["As", "2b", 0, 0, 0.5], ["S", "8i", 0.1783, 0.1783, 0.3511]]}}, "values": {"formation_energy_eV_per_atom": -0.964, "energy_above_hull_meV_per_atom": 9, "cohesive_energy_eV_per_atom": 3.28, "band_gap_eV": 2.29, "gap_is_direct": true, "least_direct_gap_eV": 2.29, "density_g_per_cm3": 2.36, "volume_Å3_per_atom": 25.34, "magnetic_order": "none", "dimensions_of_bonding": 3, "is_polar": false, "nearest_neighbours_Å": {"As–S": 2.17, "Na–S": 2.73, "K–S": 3.34}, "neighbours": {"K": "8 S (4 at 3.34 and 4 at 3.44 Å) [KS₈ triangular dodecahedron]", "Na": "4 S at 2.73 Å [NaS₄, with angles of 95 and 146°]", "As": "4 S at 2.17 Å [AsS₄ tetrahedron]", "S": "1 As at 2.17 Å, 2 Na at 2.73 Å and 2 K at 3.34 and 3.44 Å"}, "lowest_mixture_of_other_formulas": [{"formula": "Na3AsS4", "space_group": "P-42_1c", "share_of_atoms": 0.667, "formation_energy_eV_per_atom": -0.931, "structure_is_by_analogy": true}, {"formula": "K3AsS4", "space_group": "Pnma", "share_of_atoms": 0.333, "formation_energy_eV_per_atom": -1.056, "structure_is_from": "the Materials Project"}], "energy_above_that_mixture_meV_per_atom": 9}, "notes_on_the_results": {"notes": ["Through its 4 S, Na shares corners with 4 Na (Na–S–Na 134°) and 4 As. Through its 4 S, As shares corners with 8 Na. That count leaves out K.", "The relaxed crystal is itself among the listed phases, one from Alexandria.", "No moments survive from a start with parallel spins.", "The band gap is direct, at the zone-boundary point k = (0, 0, 1). Here k is in the reciprocal axes of the conventional cell."], "on_the_method": {"known_error": "On compounds with a large volume per atom in our tests, it missed measured formation enthalpies by 0.06 eV per atom and volumes by 1.7% on average. Its competing phases and elements may have used any of our builds. Put on one zero, their energies agreed within 0.13 meV per atom in nine of ten, but about one magnetic run in fifty ended in another state."}}, "run_times": {"relaxation_and_ground_state": ["The learned potential PET-MAD, first guess at the structure, which DFT may not use (8 atoms): 9 s on 4 vCPUs (AMD EPYC).", "r²SCAN+rVV10 single point, 2 runs (8 atoms): 9 s (192 k-points) and 19 s (75 k-points, spin-polarised) on 4 vCPUs (Intel Xeon).", "r²SCAN+rVV10 relaxation (8 atoms, 75 k-points, 6 steps): 21 s on 4 vCPUs (Intel Xeon).", "r²SCAN+rVV10 single point with band energies, 2 runs (8 atoms, 75 k-points): 11 s (bands at 3 k-points) and 19 s (bands at 36 k-points) on 4 vCPUs (Intel Xeon).", "Together these used 5.9 vCPU-minutes."]}}